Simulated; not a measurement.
{"material": "amorphous Hf₀.₅Mg₀.₅O₀.₉₁N₀.₃₉ on GaN", "family": "amorphous insulators on GaN and silicon carbide", "design": {"channel": "GaN", "host": "Hf", "guest": "Mg", "share": 0.5, "nitrogen": 0.3}, "what": "one cell of amorphous Hf₀.₅Mg₀.₅O₀.₉₁N₀.₃₉", "formula": "Hf25Mg25N20O45", "method": "Quenched from the melt with the learned potential PET-MAD, which also gave the vibrations, and relaxed with its cell in r²SCAN (our DFT code). The gap with vibrations is from one snapshot, so its difference from the gap at rest is noisy. A gap is at Γ. It passes over one filled level for every 20 anions, and up to as many empty ones that are spread over fewer than ten atoms. The optical permittivity is from r²SCAN in VASP.", "check_against_measurements": {"summary": "Barriers for holes were compared with 18 photoemission values from three groups, mostly of simple oxides on GaN. A change of insulator within one group's values was 0.63 eV off, against 1.03 eV for predicting no change, but among the metal oxides alone it was hardly better than predicting no change. Barriers for electrons failed the same check (1.6 eV off, no better than no change), and oxynitrides, the interface's own dipole and the other properties are unchecked.", "properties": {"barrier for holes": {"bar": "missed, with an error in a change of 0.63 eV, where 0.5 was allowed and predicting no change gives 1.03", "least_change_taken_as_resolved": "0.65 eV"}}, "failed": {"barrier for electrons": "an error in a change of 1.63 eV, against a bar of 0.50 and 1.60 for predicting no change"}}, "known_limit": "Against 12 measured cases on GaN and SiC, ten of this method's conduction edges were within about 0.8 eV, as often high as low. MgO's was about 3 eV too low, and that of an oxide of Al and Ti 1.5 eV too high. So a change in the barrier for electrons between insulators was no better than predicting none.", "caveats": ["By our own rule, a cell is partly crystallised if its cations' strongest Bragg peak is over half a perfect crystal's. Glassy ones have 0.15 to 0.4 of it, and some lie between.", "The hybrid's gaps of these glasses can miss those of real films by about 2 eV either way. Silica's is 9.9 eV against a measured 8.9 (Afanas'ev and Stesmans, 2000), and MgO's barriers on GaN are 2.3 eV for holes and 0.1 for electrons, against a measured 1.2 and 2.8 (Supardan and colleagues, 2019)."], "quench_ps": 14.4, "partly_crystallised": false, "density_g_cm3": 7.273, "optical_permittivity_zz": 4.39, "gap_ev": {"r2scan": 3.406, "hse06": 4.188, "dielectric_dependent_pbe0": 4.74, "dielectric_dependent_pbe0_with_vibrations": 4.52}, "cations": {"Hf": {"anions_around": 5.96, "median_bond_angstrom": 2.144}, "Mg": {"anions_around": 4.92, "median_bond_angstrom": 2.064}}, "largest_force_left_ev_angstrom": 0.037, "structure_from_learned_potential": {"lattice_angstrom": [[11.13, 0.0, 0.0], [0.0, 11.13, 0.0], [0.0, 0.0, 11.13]], "sites_fractional": [["N", 0.2476, 0.9476, 0.5414], ["O", 0.8414, 0.2437, 0.917], ["Mg", 0.6632, 0.9208, 0.3749], ["N", 0.5295, 0.5239, 0.6279], ["Hf", 0.0261, 0.8446, 0.9135], ["Hf", 0.1049, 0.7423, 0.6633], ["Hf", 0.7518, 0.9695, 0.1157], ["Hf", 0.1444, 0.5303, 0.4513], ["N", 0.2498, 0.1961, 0.5976], ["Mg", 0.0107, 0.9627, 0.1942], ["O", 0.067, 0.2345, 0.1036], ["Hf", 0.3609, 0.8206, 0.4924], ["Mg", 0.3638, 0.5269, 0.7073], ["O", 0.6585, 0.0623, 0.259], ["Hf", 0.6583, 0.2131, 0.8644], ["Mg", 0.4459, 0.0406, 0.9412], ["Hf", 0.403, 0.2085, 0.7322], ["O", 0.6032, 0.6455, 0.8287], ["O", 0.2952, 0.7843, 0.2142], ["Hf", 0.4356, 0.3866, 0.0034], ["O", 0.7227, 0.8726, 0.7036], ["Hf", 0.066, 0.197, 0.438], ["O", 0.9347, 0.4215, 0.1128], ["Hf", 0.118, 0.4058, 0.1598], ["O", 0.2155, 0.701, 0.493], ["O", 0.7674, 0.1242, 0.7355], ["Hf", 0.6266, 0.4344, 0.2907], ["Mg", 0.7278, 0.9647, 0.8555], ["O", 0.5653, 0.0455, 0.8011], ["O", 0.6851, 0.7619, 0.4594], ["N", 0.9666, 0.8406, 0.5608], ["O", 0.3598, 0.1645, 0.2996], ["O", 0.1588, 0.7501, 0.0212], ["Hf", 0.5365, 0.7366, 0.971], ["O", 0.9611, 0.656, 0.1164], ["O", 0.826, 0.5299, 0.8914], ["N", 0.282, 0.3116, 0.0895], ["O", 0.8849, 0.0859, 0.1395], ["O", 0.6949, 0.3249, 0.434], ["Hf", 0.8484, 0.6925, 0.5138], ["Mg", 0.2464, 0.6211, 0.9317], ["Mg", 0.2649, 0.8882, 0.0432], ["Mg", 0.4308, 0.9137, 0.2203], ["Mg", 0.8832, 0.5424, 0.2315], ["N", 0.7745, 0.622, 0.66], ["O", 0.9154, 0.8805, 0.0611], ["O", 0.8109, 0.5411, 0.3947], ["N", 0.1483, 0.8879, 0.7784], ["Mg", 0.0952, 0.9086, 0.4339], ["O", 0.0486, 0.8168, 0.2931], ["Mg", 0.1797, 0.3575, 0.651], ["Hf", 0.8645, 0.3895, 0.4845], ["Mg", 0.7701, 0.7229, 0.8212], ["O", 0.044, 0.5403, 0.2965], ["N", 0.5178, 0.587, 0.3293], ["O", 0.73, 0.0192, 0.5084], ["O", 0.4682, 0.2197, 0.9183], ["O", 0.1412, 0.4914, 0.9956], ["Mg", 0.3349, 0.8471, 0.7675], ["Hf", 0.9294, 0.5296, 0.7278], ["O", 0.3621, 0.0249, 0.1029], ["Mg", 0.6495, 0.6992, 0.2861], ["O", 0.9117, 0.9658, 0.8284], ["Hf", 0.8705, 0.9795, 0.637], ["O", 0.1703, 0.3073, 0.3148], ["O", 0.0569, 0.3716, 0.5159], ["N", 0.488, 0.1331, 0.5724], ["O", 0.4656, 0.9289, 0.3896], ["Mg", 0.8965, 0.2551, 0.1857], ["O", 0.5254, 0.775, 0.1557], ["N", 0.7012, 0.8283, 0.9742], ["N", 0.9077, 0.2444, 0.3729], ["Mg", 0.8092, 0.7344, 0.095], ["Hf", 0.1586, 0.06, 0.7065], ["O", 0.7312, 0.3173, 0.1829], ["O", 0.7196, 0.5715, 0.1673], ["Hf", 0.2156, 0.1321, 0.1703], ["O", 0.3238, 0.0622, 0.7997], ["N", 0.1248, 0.0613, 0.3224], ["O", 0.625, 0.392, 0.9245], ["Mg", 0.5651, 0.3072, 0.5463], ["Hf", 0.402, 0.6304, 0.1951], ["Hf", 0.9218, 0.239, 0.7515], ["Mg", 0.4369, 0.5189, 0.4753], ["Hf", 0.5821, 0.9841, 0.6331], ["Hf", 0.3536, 0.3473, 0.272], ["Hf", 0.1211, 0.6924, 0.1999], ["N", 0.8225, 0.3761, 0.6668], ["N", 0.4691, 0.8351, 0.635], ["N", 0.5079, 0.3637, 0.1659], ["Mg", 0.9885, 0.1181, 0.989], ["Hf", 0.3425, 0.0982, 0.4705], ["O", 0.5742, 0.3008, 0.7219], ["N", 0.9969, 0.1172, 0.6098], ["Mg", 0.7485, 0.1575, 0.3867], ["N", 0.01, 0.592, 0.5707], ["N", 0.2597, 0.5279, 0.2575], ["O", 0.0471, 0.3903, 0.7753], ["O", 0.4717, 0.3624, 0.4078], ["N", 0.4168, 0.5797, 0.0129], ["Hf", 0.6568, 0.4825, 0.7495], ["Mg", 0.1645, 0.3278, 0.9088], ["O", 0.6518, 0.091, 0.011], ["O", 0.3099, 0.3678, 0.7937], ["O", 0.7517, 0.8363, 0.2393], ["Mg", 0.9784, 0.5533, 0.9786], ["O", 0.0845, 0.1708, 0.8411], ["O", 0.2806, 0.4722, 0.555], ["Mg", 0.6017, 0.703, 0.6224], ["Mg", 0.6031, 0.1968, 0.1541], ["Mg", 0.7628, 0.429, 0.0345], ["O", 0.4071, 0.8538, 0.9286], ["O", 0.2648, 0.6652, 0.758], ["O", 0.1254, 0.0035, 0.0563], ["N", 0.9926, 0.691, 0.8176]]}, "structure_after_r2scan": {"lattice_angstrom": [[11.244, 0.072, 0.1], [0.072, 11.268, -0.12], [0.1, -0.12, 10.941]], "sites_fractional": [["N", 0.2438, 0.9444, 0.536], ["O", 0.8434, 0.2524, 0.9194], ["Mg", 0.6531, 0.9274, 0.3668], ["N", 0.5256, 0.5151, 0.6262], ["Hf", 0.0212, 0.8472, 0.9178], ["Hf", 0.1039, 0.7411, 0.6653], ["Hf", 0.752, 0.9728, 0.1145], ["Hf", 0.1499, 0.528, 0.4568], ["N", 0.256, 0.1895, 0.6045], ["Mg", 0.006, 0.9711, 0.1898], ["O", 0.0696, 0.2432, 0.0923], ["Hf", 0.3514, 0.8152, 0.4729], ["Mg", 0.3623, 0.5174, 0.7145], ["O", 0.6622, 0.0718, 0.2585], ["Hf", 0.6618, 0.2192, 0.8605], ["Mg", 0.4585, 0.041, 0.9443], ["Hf", 0.4065, 0.1985, 0.7364], ["O", 0.599, 0.6372, 0.8387], ["O", 0.2933, 0.7651, 0.27], ["Hf", 0.4347, 0.3878, 0.0018], ["O", 0.725, 0.8779, 0.7029], ["Hf", 0.0652, 0.1966, 0.4343], ["O", 0.9417, 0.4271, 0.1198], ["Hf", 0.1243, 0.4081, 0.1647], ["O", 0.2186, 0.6923, 0.5079], ["O", 0.7752, 0.1279, 0.7378], ["Hf", 0.628, 0.4347, 0.2935], ["Mg", 0.7221, 0.9705, 0.8566], ["O", 0.5626, 0.046, 0.7918], ["O", 0.6922, 0.7656, 0.4549], ["N", 0.9694, 0.8407, 0.5675], ["O", 0.3555, 0.1539, 0.2965], ["O", 0.1692, 0.7709, 0.0325], ["Hf", 0.5299, 0.7356, 0.9771], ["O", 0.9612, 0.6654, 0.1166], ["O", 0.8302, 0.5373, 0.9002], ["N", 0.2858, 0.3121, 0.0873], ["O", 0.8827, 0.0922, 0.1359], ["O", 0.6999, 0.329, 0.4362], ["Hf", 0.8512, 0.6953, 0.5179], ["Mg", 0.2477, 0.6305, 0.9412], ["Mg", 0.2516, 0.929, 0.9674], ["Mg", 0.4016, 0.9013, 0.2105], ["Mg", 0.8902, 0.5522, 0.2333], ["N", 0.7704, 0.622, 0.6602], ["O", 0.909, 0.8803, 0.0652], ["O", 0.8225, 0.5435, 0.3982], ["N", 0.1594, 0.8857, 0.7897], ["Mg", 0.0869, 0.9191, 0.4368], ["O", 0.0351, 0.8286, 0.2939], ["Mg", 0.1813, 0.3508, 0.6562], ["Hf", 0.8666, 0.3924, 0.4859], ["Mg", 0.7503, 0.7299, 0.8148], ["O", 0.0585, 0.5538, 0.2929], ["N", 0.5245, 0.5885, 0.3432], ["O", 0.7314, 0.0179, 0.5053], ["O", 0.4783, 0.2186, 0.9243], ["O", 0.1482, 0.5019, 0.0082], ["Mg", 0.3458, 0.8168, 0.7553], ["Hf", 0.9286, 0.5331, 0.735], ["O", 0.3472, 0.0175, 0.0921], ["Mg", 0.6463, 0.7021, 0.2838], ["O", 0.9118, 0.9666, 0.8308], ["Hf", 0.8699, 0.9826, 0.637], ["O", 0.1698, 0.2936, 0.3063], ["O", 0.0586, 0.3712, 0.5151], ["N", 0.4904, 0.1224, 0.5694], ["O", 0.4581, 0.9313, 0.3786], ["Mg", 0.8988, 0.2614, 0.1815], ["O", 0.5112, 0.7684, 0.162], ["N", 0.692, 0.8315, 0.9738], ["N", 0.9095, 0.2458, 0.3722], ["Mg", 0.8038, 0.7332, 0.0894], ["Hf", 0.1619, 0.0562, 0.7055], ["O", 0.7344, 0.3231, 0.1788], ["O", 0.7239, 0.5754, 0.1703], ["Hf", 0.2079, 0.1323, 0.1665], ["O", 0.3176, 0.0679, 0.8191], ["N", 0.118, 0.0596, 0.3152], ["O", 0.6294, 0.3948, 0.9222], ["Mg", 0.5653, 0.2983, 0.5438], ["Hf", 0.4005, 0.6188, 0.2123], ["Hf", 0.925, 0.2429, 0.7513], ["Mg", 0.4254, 0.5056, 0.4734], ["Hf", 0.5808, 0.9699, 0.626], ["Hf", 0.3584, 0.3332, 0.2703], ["Hf", 0.1152, 0.7094, 0.2009], ["N", 0.8256, 0.378, 0.67], ["N", 0.4697, 0.8225, 0.6138], ["N", 0.5102, 0.3684, 0.1657], ["Mg", 0.9845, 0.1249, 0.983], ["Hf", 0.3465, 0.09, 0.4682], ["O", 0.5742, 0.2959, 0.7197], ["N", 0.001, 0.1128, 0.6067], ["Mg", 0.7534, 0.158, 0.3884], ["N", 0.0087, 0.5949, 0.575], ["N", 0.279, 0.5053, 0.2929], ["O", 0.0472, 0.3954, 0.782], ["O", 0.4784, 0.3536, 0.4047], ["N", 0.4103, 0.5788, 0.0217], ["Hf", 0.653, 0.4839, 0.7465], ["Mg", 0.1669, 0.3243, 0.9153], ["O", 0.6567, 0.0907, 0.0035], ["O", 0.3151, 0.3607, 0.8009], ["O", 0.7392, 0.8403, 0.2328], ["Mg", 0.9843, 0.5533, 0.983], ["O", 0.0835, 0.175, 0.8354], ["O", 0.2769, 0.4644, 0.5645], ["Mg", 0.5932, 0.6824, 0.5846], ["Mg", 0.6122, 0.2025, 0.1501], ["Mg", 0.7673, 0.4323, 0.0331], ["O", 0.4135, 0.8527, 0.916], ["O", 0.2682, 0.6583, 0.7644], ["O", 0.112, 0.0126, 0.0447], ["N", 0.9995, 0.6905, 0.8238]]}, "run_times": ["r²SCAN and HSE06 on the channel's crystal in our DFT code (4 atoms): 11 s on 16 vCPUs (Intel Xeon).", "melt, quench and vibrations of the glass with PET-MAD, 6 runs (115 atoms): 2,309 to 3,335 s each on 4 vCPUs (AMD EPYC).", "r²SCAN relaxation of the glass in our DFT code, 6 runs (115 atoms): 183 to 632 s each on 16 vCPUs (AMD EPYC, Intel Xeon).", "levels of the glass in our DFT code, once with HSE06 and twice with dielectric-dependent PBE0, 6 runs (115 atoms): 439 to 1,338 s each on 16 vCPUs (AMD EPYC, Intel Xeon).", "melt and quench of the insulator on the channel with PET-MAD, 10 runs (296 atoms): 740 to 1,300 s each on 16 vCPUs (AMD EPYC, Intel Xeon).", "r²SCAN relaxation of the stack in our DFT code, 10 runs (386 atoms): 496 to 1,217 s each on 16 vCPUs (AMD EPYC, Intel Xeon)."]}